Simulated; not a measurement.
{"formula": "Li3Ce2US6", "space_group": "C2/m", "property": "magnetic ordering temperature, exchange couplings and magnons", "method": {"name": "r²SCAN linear response, with a classical Monte Carlo", "program": "The DFT code and UppASD 6.0.2", "known_error": "Our tests had too few crystals with such spins to give its error."}, "notes": ["These values belong to the calculated collinear order, which may well not be the real one, and another order would have others.", "Because of the f moments of Ce and U, none of the figures below is given as a value.", "The spins are turned slightly, with all the electrons free to relax, and the energy is mapped on E = −Σ J e·e over pairs of unit vectors, so a positive J favours parallel spins.", "The response is on a k-mesh of 75 points, with 252 empty bands and a smearing of 0.05 eV.", "The Curie–Weiss temperature is much rougher than an ordering temperature, and can have the wrong sign where couplings compete.", "The remaining notes are on the crystal's structure and ground state.", "r²SCAN leaves the 4f electron of trivalent Ce at the Fermi level, which can make an insulator a metal. A partly filled 4f shell has several states in r²SCAN, and a calculation can end in one that is up to 0.1 eV per atom above the lowest.", "A partly filled 5f shell has several states in r²SCAN, and a calculation can end in one that is up to 0.1 eV per atom above the lowest, with another gap and another ranking of the magnetic orders.", "The ground state's moments on uranium are the spins alone, without the orbital moments that spin–orbit coupling brings. The real moments on uranium, and their order, may be quite different, or they may vanish.", "r²SCAN puts the filled 5f levels of uranium too high and the empty ones too low, so the real gap may be much wider than r²SCAN's.", "With spin–orbit coupling a gap in r²SCAN is usually too narrow, so it needn't be nearer the real one than the gap without.", "r²SCAN can choose the wrong magnetic order, or give one to a crystal that really has none."], "caution": "Some of these results are doubtful; see the notes after them.", "structure": {"cell": {"a": 7.049, "b": 12.213, "c": 6.644, "beta": 110.66}, "sites": [["Li", "2a", 0, 0, 0], ["Li", "4g", 0, 0.3373, 0], ["Ce", "4h", 0, 0.167, 0.5], ["U", "2d", 0, 0.5, 0.5], ["S", "4i", 0.2565, 0, 0.7554], ["S", "8j", 0.2493, 0.336, 0.7563]], "relaxed_in": "r²SCAN", "starting_structure": "a calculated one from the Alexandria database"}, "values": {"neel_temperature_K": null}, "ground_state": {"method": "r²SCAN", "program": "dft", "energy_above_hull_meV_per_atom": 44, "magnetic_order": "antiferromagnetic"}, "notes_on_the_results": {"notes": ["In this calculation it is an insulator, with a gap of 0.46 eV. That is judged on a k-mesh, between whose points so narrow a gap may close. Its spins are Ce 1.06 and U 2.88 μB, with what they induce around them. Spin–orbit coupling is left out, and the functional describes the f moments of Ce and U badly, so what follows may be far from the truth.", "The chief couplings in meV, each with the first atom's number of such neighbours and how their spins lie: Ce–Ce −0.17 (3 at 4.07 Å, parallel); Ce–U +4.13 (3 at 4.07 Å, parallel), +0.09 (2 at 6.65 Å, opposed), +0.38 (3 at 8.14 Å, parallel). They are chosen by strength, number and nearness, and the strongest left out is U–U −0.26 (2 at 7.80 Å, opposed).", "All of one atom's couplings add up to: Ce +13.0, U +26.3 meV. In such a sum each counts as positive where it favours this order. The model fades them out between 7 and 14 Å, and each sum is of the faded ones, though the chief couplings are given whole. In the model, parallel spins lie 0.44 meV per spin below this order, with the structure held.", "Cooled in UppASD, the model ends in another collinear order, 0.44 meV per spin below this order. That gain is 4.8% of the cooled state's energy. In that state the Ce–U pairs at 6.65 Å that are opposed in this order have a mean cosine of +1.00, and the Ce–U pairs at 8.79 Å that are opposed in this order have a mean cosine of +1.00.", "In a classical Monte Carlo (UppASD) the cooled state orders at 45 K, against 75 K in mean field. That state isn't the collinear order that was calculated. In one direction its order has next to no stiffness, since its layers or chains are hardly coupled or since couplings cancel, and a lone layer or chain of such spins never quite orders. So the Monte Carlo's figure is only an estimate: the temperature at which the order spreads across the finite sample that was simulated, or across one of its layers. Whether and where the real crystal orders would depend on its anisotropy and on quantum fluctuations, which are left out. The Curie–Weiss temperature is +60 K for these classical spins.", "In our tests this response put near neighbours' couplings up to about 4 meV too far in favour of the order that it started from. With couplings as weak as these, that can decide whether the order is stable, and raise its temperature and its magnons' energies and speeds.", "With the same couplings, quantum spins that all had one S would have mean-field and Curie–Weiss temperatures (S + 1)/S times as large as these classical ones. But the model's moments differ in size, and if the real spins do too, no such factor holds."]}, "run_times": {"this_property": ["r²SCAN single point (24 atoms, 32 k-points, spin-polarised, light settings): 1.7 min on 16 vCPUs (Intel Xeon).", "r²SCAN single point with exchange couplings (24 atoms, 75 k-points, spin-polarised): 15 min on 32 vCPUs (Intel Xeon).", "UppASD, classical Heisenberg Monte Carlo temperature scan with the model's ground state (6 spins and 396 couplings per cell, supercells of some thousands of spins): 47 s on 16 vCPUs (AMD EPYC).", "Together these used 8.4 vCPU-hours."]}}